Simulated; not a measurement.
{"fragment": "Rh(acac)(CO)2", "formula": "RhC7H7O4", "covered_by": "B*, 37 in the cell, or 23.5 a nm²", "abbreviations": {"acac": "acetylacetonate, C5H7O2"}, "face": "Rh(111)", "about": "Part of a network of reactions for the thermal atomic layer deposition of Rh on itself. The slab was cut from the crystal at rev-vdW-DF2's lattice (a = 3.811 Å), and is 6.6 Å thick, with its lowest 50% of atoms held. In rev-vdW-DF2's tests of this slab with Cl, CO and an adatom, a finer k-mesh than the energies' moved an energy of adsorption by up to 0.01 eV (0.6%), a wider cell (where the site was the same) by 0.04 eV (2.1%), and more held layers by 0.06 eV (3.0%), where the percentages are of those energies' mean size. The clean slab has no moment in rev-vdW-DF2, but r²SCAN+rVV10 has a magnetic state that is 3 meV an atom lower, which isn't used.", "method": "Plane-wave PAW DFT in our DFT code. rev-vdW-DF2 made the structures and vibrations, from starts that learned potentials proposed, and r²SCAN+rVV10, optB88-vdW and RPBE are single points on those structures. optB88-vdW is close kin to rev-vdW-DF2, so their agreement shows little. RPBE has no dispersion, so it binds large fragments too weakly, to the slab and to each other. A star marks what is adsorbed. Energies are electronic, with no zero-point energy unless they say so. PET-MAD ran with D3 dispersion. The slab is Rh100, with its lowest 50 atoms held, in a cell of 1.57 nm² by 25 Å, with a dipole correction. Its k-mesh is 2×2 shifted for structures and 3×3 for energies, which are extrapolated from a Gaussian smearing of 0.2 eV. Each energy had a search for lower electronic states. rev-vdW-DF2's also tested for a magnet, and the other methods have spin only where it found one. In a bond or a structure the slab's atoms are marked (s) and the layer's (l), and z is from the slab's highest atom under the layer alone. Atoms count as bonded within 1.22 times the sum of their covalent radii plus 0.1 Å, and hollows of different stacking aren't told apart. Wavenumbers are with the slab held still, so by the reduced mass the stretch of a bond to one of its atoms is too low, by up to about half where that atom is much the lighter. The layer is held still too, so the stretch of a heavy atom's bond to one of its light atoms can be several times too low. The layer serves as the surface. Its atoms stay near their places in the lowest arrangement found in which all touch the slab, and none of the slab's moves by over about 1.8 Å. Each energy is taken against that layer alone. Whatever the equation names is added to the whole layer. Whether such a layer would form, or last at a process's temperature, isn't tested here.", "the_layer_alone_in_rev-vdW-DF2": {"copies_by_their_bonds": {"B to 3 Rh": 19, "B to 2 Rh": 11, "B to 1 Rh": 7}, "contacts_of_bonding_length_between_copies": {"B–B": 61}}, "known_errors": ["Against 9 binding energies of H, O and small molecules on Ru, Rh and Ir, derived from measurements, the mean absolute error was 0.33 eV (29% of the mean size) in rev-vdW-DF2, 0.49 (43%) in r²SCAN+rVV10, 0.33 (29%) in optB88-vdW and 0.29 (25%) in RPBE. In rev-vdW-DF2, all of them were too strong. RPBE's error is mostly that of NH₃ and two alkanes, which it binds too weakly or not at all. In rev-vdW-DF2, 7 differences between them of over 0.2 eV (0.61 on average) were 25% off, and 100% had the right sign. So rev-vdW-DF2 missed our pass mark (0.2 eV and 25%, with differences under 50% off and 85% right in sign). Trends between faces are barely tested. No measured case had a halogen, a precursor or a large ligand, or was on Mo or a compound.", "In all 26 whole reactions that were checked against tabulated enthalpies (of metal halides, carbonyls and RuO₄), all four methods put the way from the gaseous precursor to the film too far uphill, by a mean 1.6 to 1.9 eV a molecule (47% to 57% of the mean size). Their spread doesn't show this error, and how it's shared among the steps is unknown.", "That check is of clean faces. Among spectators only two values were checked, water's binding among O on Ru and CO's barrier to burning among O on Rh (with 0.44 of a layer, against the measured 0.5), and the mean absolute error was 0.18 eV (20% of the mean size) in rev-vdW-DF2, 0.33 (37%) in r²SCAN+rVV10, 0.18 (21%) in optB88-vdW and 0.27 (30%) in RPBE. These are too few for a pass.", "A lower arrangement may exist. A fragment that is no step's reactant has seldom had such a start.", "Of 161 random states and tops on covered faces, a search twice as long from another seed found one lower by over 0.1 eV for 29 (18%), by 1.12 eV at most, and only a higher one for 25. It found one for 1 of the 2 that had none.", "In 14 random cases with no spin in the narrower cells, VASP's r²SCAN+rVV10 gave the saddles' heights over their two ends within 0.008 eV of this program's on average (1.0% of their mean size), and 0.04 eV at worst."], "search": "The learned potential PET-MAD relaxed 112 starts, and then 96 changes to the lowest. The starts brought the free molecule down onto the layer, and as that could bond its centre to the surface, 72 more were docked. Another learned potential relaxed the lowest again, with more starts. DFT relaxed 2 of the proposed structures.", "reaction": "Rh(acac)(CO)2(g) → Rh(acac)(CO)2*", "its_energy_eV": {"covered": {"rev-vdW-DF2": -3.8, "r²SCAN+rVV10": -4.03, "optB88-vdW": -3.65, "RPBE": -1.38, "range": "2.65 eV, 82% of their mean size (0.38 eV without RPBE)", "signs": "agree"}, "clean": {"rev-vdW-DF2": -3.27, "r²SCAN+rVV10": -3.95, "optB88-vdW": -3.27, "RPBE": -0.67}}, "rise_from_the_clean_face_eV": {"rev-vdW-DF2": -0.53, "r²SCAN+rVV10": -0.08, "optB88-vdW": -0.38, "RPBE": -0.7, "range": "0.62 eV, 147% of their mean size (0.45 eV without RPBE)", "signs": "agree"}, "in_rev-vdW-DF2": {"bonded": "Rh to 1 B; C to 1 B (×3); O to 1 B (×2)", "bonded_on_the_clean_face": "Rh to 3 Rh; C to 1 Rh (×4); O to 1 Rh", "bonds_to_the_slab_Å": {"Rh1–B(l)": [2.18], "C8–B(l)": [1.66], "C10–B(l)": [1.64], "O15–B(l)": [1.39], "C16–B(l)": [1.55], "O17–B(l)": [1.44]}, "own_bonds_Å": {"C2–C6": 1.5, "Rh1–O7": 2.21, "C6–O7": 1.25, "C6–C8": 1.5, "C8–C10": 1.54, "C10–C11": 1.51, "Rh1–O15": 2.19, "C10–O15": 1.5, "Rh1–C16": 1.91, "C16–O17": 1.35, "Rh1–C18": 1.82, "C18–O19": 1.15}, "bader_charge_e": -2.74, "bader_charges_e": {"Rh1": 0.6, "C2": -0.01, "C6": 0.89, "O7": -1.13, "C8": -0.46, "C10": -0.13, "C11": 0.03, "O15": -1.29, "C16": -0.09, "O17": -1.31, "C18": 1.03, "O19": -1.09}, "work_function_eV": {"the_layer_alone": 5.3, "with_it": 4.58}, "structure_Å": "Rh1 0.00 0.00 3.44; C2 -4.15 -0.94 5.03; H3 -3.70 -1.78 5.57; H4 -4.84 -1.32 4.27; H5 -4.75 -0.32 5.72; C6 -3.09 -0.11 4.36; O7 -1.91 -0.53 4.41; C8 -3.56 1.10 3.64; H9 -4.32 1.60 4.27; C10 -2.55 2.19 3.22; C11 -2.07 3.09 4.33; H12 -2.92 3.64 4.75; H13 -1.35 3.83 3.94; H14 -1.59 2.52 5.14; O15 -1.34 1.53 2.62; C16 1.39 0.79 2.40; O17 2.72 0.56 2.50; C18 1.15 -0.87 4.54; O19 1.89 -1.42 5.23; B(l) 0.63 -1.50 1.99; B(l) -4.35 0.68 2.24; B(l) -3.18 2.89 1.89; B(l) -1.47 1.76 1.25; B(l) 0.96 1.65 1.18; B(l) 3.36 0.52 1.22"}, "doubts": ["Some of these results are doubtful; see the notes after them."], "notes_on_the_results": {"doubts": ["Rh(acac)(CO)2* moves an atom of the slab or the layer by 1.36 Å, so it doesn't simply lie on the face as that was cut."]}, "run_times": ["a search for a fragment's layers with the learned potential PET-MAD (137 atoms): 9,647 s on 16 vCPUs (Intel Xeon).", "anneals by molecular dynamics, and relaxations with a learned potential, and not DFT (137 atoms): 132 s on one shared H100.", "relaxations with a learned potential, and not DFT, 2 runs (137 to 156 atoms): 2 to 77 s each on one shared H100.", "rev-vdW-DF2 relaxation of a slab in our DFT code, 7 runs (137 to 156 atoms): 223 to 2,854 s each on 16 vCPUs (AMD EPYC, Intel Xeon).", "rev-vdW-DF2 single point on a slab in our DFT code, with a search for lower electronic states, 4 runs (137 to 156 atoms): 209 to 3,332 s each on 16 vCPUs (AMD EPYC, Intel Xeon).", "a search for a fragment's poses with the learned potential PET-MAD (156 atoms): 4,148 s on 16 vCPUs (Intel Xeon).", "r²SCAN+rVV10 single point on a slab in our DFT code, with a search for lower electronic states, 2 runs (137 to 156 atoms): 540 to 563 s each on 16 vCPUs (AMD EPYC).", "optB88-vdW single point on a slab in our DFT code, with a search for lower electronic states, 2 runs (137 to 156 atoms): 296 to 407 s each on 16 vCPUs (Intel Xeon).", "RPBE single point on a slab in our DFT code, with a search for lower electronic states, 2 runs (137 to 156 atoms): 196 to 225 s each on 16 vCPUs (Intel Xeon).", "rev-vdW-DF2 force constants of an adsorbate by finite differences in our DFT code, 4 runs (156 atoms): 1,188 to 3,801 s each on 16 vCPUs (AMD EPYC, Intel Xeon)."]}